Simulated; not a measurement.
{"formula": "Y3Zn2", "space_group": "P4/mmm", "property": "plasma frequency and Fermi velocity", "method": {"name": "r²SCAN", "program": "The DFT code and BoltzTraP2 26.3.1", "known_error": "In our tests on 28 metals, its plasma frequencies missed the measured ones by 13% in the median and were mostly too high, most of all in the magnets Fe and FeSn, at 1.7 and 2.6 times the measured."}, "notes": ["BoltzTraP2 interpolated the bands from 240 irreducible k-points. The sums over the Fermi surface are at 300 K, without spin–orbit coupling. The plasma frequency is Drude's, unscreened. All electrons are taken to have one mean free path λ, which isn't calculated. Correlations that make electrons heavier are left out."], "values": {"plasma_frequency_eV": 2.57, "rms_fermi_velocity_1e5_m_per_s": 2.47, "resistivity_times_mean_free_path_1e-16_ohm_m2": 20.9, "lowest_plasma_frequency_eV": 1.52, "highest_plasma_frequency_eV": 2.96, "resistivity_times_mean_free_path_along_best_axis_1e-16_ohm_m2": 16.5, "resistivity_times_mean_free_path_along_worst_axis_1e-16_ohm_m2": 45.2}, "structure": {"cell": {"a": 3.561, "c": 19.643}, "sites": [["Y", "1a", 0, 0, 0], ["Y", "1d", 0.5, 0.5, 0.5], ["Y", "2g", 0, 0, 0.1813], ["Y", "2g", 0, 0, 0.3621], ["Zn", "2h", 0.5, 0.5, 0.0921], ["Zn", "2h", 0.5, 0.5, 0.2719]], "relaxed_in": "r²SCAN", "starting_structure": "a calculated one from the Alexandria database"}, "ground_state": {"method": "r²SCAN", "program": "dft", "energy_above_hull_meV_per_atom": 24, "magnetic_order": "none"}, "notes_on_the_results": {"notes": ["The plasma frequency is 2.96 eV in the ab plane and 1.52 along c, with a root mean square of 2.57. On their own k-mesh, these sums have 1.03 states per eV and atom at the Fermi level.", "The resistivity times λ is 16.5 × 10⁻¹⁶ Ω m² in the ab plane and 45.2 along c, with a harmonic mean of 20.9."]}, "run_times": {"this_property": ["r²SCAN single point with band energies (10 atoms, 196 k-points, bands at 45 k-points): 17 s on 4 vCPUs (AMD EPYC).", "r²SCAN single point with band energies, 4 runs (10 atoms, 196 k-points): from 9 s (bands at 108 k-points) to 22 s (bands at 320 k-points) on 16 vCPUs (AMD EPYC), summing to 61 s.", "BoltzTraP2, band interpolation and Boltzmann transport, 3 runs (10 atoms, 10 bands): from 4 s (45 irreducible k-points) to 6 s (240 irreducible k-points) on 4 vCPUs (AMD EPYC), summing to 15 s.", "Together these used 18 vCPU-minutes."]}}